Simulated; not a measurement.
{"formula": "C10H12N2", "space_group": "P2_1/c", "property": "refractive index and optical absorption", "method": {"name": "r²SCAN+rVV10 by independent particles, moved to HSE06's gap, without excitons, local fields, phonons or spin–orbit coupling", "program": "dft", "known_error": "In our tests on three crystals of molecules or rare-gas atoms the refractive index was 6 to 9% too high, partly because their relaxed cells are denser than the measured ones."}, "notes": ["Local fields, which are strong in a molecule or a molecular ion, would lower the index most along its bonds, and can halve the birefringence.", "The onsets rest on HSE06's gap, which is too narrow in such crystals, and leave out excitons, which lower a real edge and so take back much of that error, or reverse it. In our two tests, that gap lay 0.3 and 0.4 eV above the measured edge of absorption.", "The remaining notes are on the crystal's structure and ground state.", "In a crystal of molecules, the gap in r²SCAN+rVV10 was typically 35 to 45% narrower than by G₀W₀ in our tests."], "structure": {"cell": {"a": 4.99, "b": 7.231, "c": 11.174, "beta": 96.61}, "sites": [["C", "4e", 0.1362, 0.0794, 0.1491], ["C", "4e", 0.0974, 0.1068, 0.2719], ["C", "4e", 0.2984, 0.0108, 0.3417], ["C", "4e", 0.3613, 0.5314, 0.6478], ["C", "4e", 0.3512, 0.5124, 0.9748], ["H", "4e", 0.059, 0.6881, 0.1941], ["H", "4e", 0.0129, 0.1322, 0.0709], ["H", "4e", 0.2265, 0.0878, 0.5164], ["H", "4e", 0.2847, 0.6492, 1.002], ["H", "4e", 0.4631, 0.5847, 0.5751], ["H", "4e", 0.3844, 0.156, 0.7121], ["N", "4e", 0.4553, 0.572, 0.7643]], "relaxed_in": "r²SCAN+rVV10", "starting_structure": "a measured one from the Crystallography Open Database"}, "values": {"refractive_index_at_long_wavelengths": 1.75, "electronic_permittivity": 3.08, "refractive_index_at_589_nm": 1.79, "refractive_index_at_589_nm_by_polarisation": {"along b": 1.7, "at 3° from a": 1.76, "nearly perpendicular to the ab plane": 1.9}, "birefringence_at_long_wavelengths": 0.179, "birefringence_at_589_nm": 0.199, "abbe_number": 31, "onset_of_direct_absorption_at_1_per_μm_eV": 5.03, "onset_above_band_gap_eV": 0.01, "onset_of_direct_absorption_at_10_per_μm_eV": 5.38, "direct_absorption_at_589_nm_per_μm": 0, "efficiency_of_an_ideal_solar_cell_0.5_μm_thick_by_direct_absorption_percent": 0.0}, "ground_state": {"method": "r²SCAN+rVV10", "program": "dft", "energy_above_hull_meV_per_atom": 151, "magnetic_order": "none"}, "notes_on_the_results": {"notes": ["Every transition is moved up by 0.81 eV, which makes the least direct gap 5.03 eV, as in HSE06. That is also its band gap.", "The transition across r²SCAN+rVV10's least direct gap, at Γ, is allowed: its Kane energy 2|p|²/m is 1.48 eV, as a mean over polarisations.", "Some polarisation reaches 1 per μm at 5.03 eV, and at 5.41 eV all of them do, a spread of 0.39 eV. The first polarisation lies at 34° from c and the last along b, 90° apart.", "Up to 12 eV, the mean ε₂, smoothed by 0.1 eV, has peaks of 3.7 at 5.9 eV, 4.6 at 6.8 eV and 2.5 at 7.8 eV.", "The remaining notes are on the crystal's structure and ground state.", "Its volume ends 10% smaller than in the measured structure from which it began. The calculation leaves out thermal and zero-point expansion."]}, "run_times": {"this_property": ["HSE06 single point with band energies (48 atoms, 16 k-points, bands at 4 k-points): 26 s on 16 vCPUs (Intel Xeon).", "r²SCAN+rVV10 single point with independent-particle optics (48 atoms, 40 k-points, 20-point k-mesh for the optics, 167 bands, k·p interpolation between the k-points): 21 s on 16 vCPUs (AMD EPYC).", "r²SCAN+rVV10 single point with independent-particle optics (48 atoms, 40 k-points, 1 k-point for the optics, 69 empty bands): 12 s on 16 vCPUs (AMD EPYC).", "Together these used 16 vCPU-minutes."]}}